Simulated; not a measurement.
{"material": "an amorphous solid of 66.7% C, 33.3% H by atoms, at 1.8 g/cm³", "nominal_atomic_percent": {"C": 66.7, "H": 33.3}, "how_its_cells_were_made": "Learned potentials (NEPs) cooled 6 melts of about 132 atoms (starting temperature 4000 K) at 35 to 140 K/ps, at the stated density. Of several coolings of each, the amorphous one of lowest energy was annealed by the learned potential PET-MAD. The amorphous ones were 6 from NEP89. VASP, in r²SCAN+rVV10 without spin, then relaxed each glass's atoms at 0 K. Springs hindered gas molecules from forming while it was hot. The density is an input. So fast a quench leaves far more dangling bonds than a real film has, and the composition may really crystallise or unmix.", "cell": "Number 3 of 6. One cell's values scatter about the glass's.", "atoms_in_the_cell": {"C": 88, "H": 44}, "structure": {"method": "A learned potential's quench, last relaxed in r²SCAN+rVV10 by our DFT code.", "cubic_cell_side_angstrom": 10.053, "positions_angstrom": {"C": [[5.1, 3.03, 8.44], [5.69, 7.33, 4.99], [4.61, 4.04, 0.96], [6.66, 0.87, 2.83], [2.17, 8.97, 2.43], [3.52, 1.71, 4.28], [3.84, 7.26, 3.28], [1.18, 2.93, 9.43], [1.1, 8.01, 1.8], [1.06, 1.63, 9.91], [1.31, 5.64, 8.6], [3.63, 8.51, 2.35], [2.93, 9.0, 8.27], [3.99, 3.02, 7.56], [8.1, 6.06, 2.45], [8.25, 5.61, 5.01], [8.54, 2.48, 2.7], [6.49, 8.17, 5.66], [1.35, 4.3, 2.5], [8.85, 9.01, 5.4], [7.35, 6.49, 9.79], [8.7, 5.97, 3.68], [9.28, 2.56, 7.99], [3.01, 6.02, 0.26], [6.53, 5.57, 0.64], [3.24, 7.31, 10.0], [1.18, 4.64, 4.84], [9.62, 1.4, 2.65], [0.26, 9.19, 5.53], [9.89, 9.48, 10.0], [8.39, 7.41, 0.38], [4.3, 0.93, 8.41], [5.52, 4.75, 0.1], [2.18, 9.61, 7.21], [6.87, 5.46, 2.0], [2.27, 5.13, 9.5], [0.73, 9.98, 4.41], [0.78, 7.6, 7.23], [9.18, 1.23, 8.46], [1.52, 7.02, 8.23], [2.43, 2.72, 4.02], [4.99, 4.0, 2.31], [4.11, 8.17, 0.86], [3.41, 0.35, 3.77], [8.46, 0.06, 4.46], [8.16, 0.32, 8.06], [6.11, 4.62, 2.8], [8.85, 6.99, 1.6], [5.3, 1.75, 9.01], [2.12, 3.12, 2.71], [2.83, 2.34, 1.6], [3.47, 1.62, 7.51], [5.38, 0.24, 0.8], [2.58, 7.77, 8.82], [4.65, 2.16, 4.85], [1.87, 3.46, 5.06], [7.33, 1.84, 2.14], [2.11, 9.58, 3.86], [7.96, 7.99, 5.71], [3.72, 4.34, 7.22], [3.36, 3.34, 0.6], [2.32, 3.76, 9.83], [4.0, 9.71, 8.91], [5.48, 0.22, 2.23], [7.06, 2.11, 0.72], [4.52, 9.39, 0.12], [7.18, 0.25, 4.01], [7.95, 9.16, 8.67], [2.14, 1.21, 0.8], [0.83, 9.14, 0.88], [2.42, 0.91, 6.9], [1.07, 8.82, 6.64], [0.32, 4.8, 8.1], [9.68, 0.55, 3.85], [5.95, 1.35, 0.11], [1.79, 9.95, 1.37], [9.95, 7.51, 2.5], [4.81, 5.24, 7.67], [5.62, 4.4, 8.69], [8.33, 3.01, 6.94], [8.77, 8.65, 9.71], [4.32, 9.75, 2.92], [0.08, 6.43, 3.58], [4.22, 7.42, 4.78], [0.22, 3.44, 8.5], [8.14, 6.54, 5.98], [0.93, 5.12, 3.56], [0.03, 0.75, 9.45]], "H": [[5.46, 5.51, 6.82], [1.73, 1.37, 6.22], [4.62, 6.64, 2.83], [3.75, 6.58, 5.3], [9.49, 8.33, 3.06], [7.47, 0.61, 7.28], [9.67, 5.18, 7.38], [8.03, 4.58, 5.25], [6.68, 4.44, 8.44], [4.39, 3.46, 3.01], [7.02, 3.18, 0.52], [0.85, 5.21, 5.7], [1.1, 4.6, 1.49], [2.96, 0.99, 0.1], [9.4, 0.75, 1.8], [4.45, 6.19, 8.07], [10.02, 7.02, 6.8], [5.46, 1.49, 5.1], [6.38, 4.45, 3.84], [0.39, 6.93, 4.5], [6.06, 9.04, 6.17], [2.88, 4.73, 6.69], [8.84, 3.34, 2.1], [7.09, 8.6, 8.33], [7.91, 5.87, 9.06], [3.36, 5.65, 1.21], [6.16, 6.51, 4.47], [6.64, 7.05, 9.18], [4.76, 3.2, 5.11], [5.03, 7.59, 1.04], [7.37, 2.5, 6.99], [8.38, 2.82, 3.73], [3.85, 8.33, 5.25], [2.01, 3.15, 6.08], [2.92, 6.66, 3.22], [8.13, 4.07, 7.04], [7.99, 1.8, 0.2], [2.34, 8.75, 4.53], [0.52, 1.85, 2.46], [7.8, 6.21, 6.96], [6.44, 9.66, 4.44], [3.67, 1.85, 2.07], [8.75, 2.83, 5.95], [1.57, 7.16, 1.31]]}}, "density": {"method": "It's an input.", "g_per_cm3": 1.8}, "pressure": {"method": "The static pressure at that density, in r²SCAN+rVV10 by our DFT code.", "known_error": "It was within 1.5 GPa of VASP's in 19 films. It depends on the quench, and isn't a prediction of a deposited film's stress.", "gpa": 1.9}, "thermal_conductivity": {"method": "Calculated by the harmonic theory of Allen and Feldman, in r²SCAN+rVV10 without spin, by our plane-wave PAW DFT code. That relaxed the cell's atoms again at its volume, to 0.003 eV/Å, and found its force constants by perturbation theory, at 500 eV and the k-point (¼, ¼, ¼). They were interpolated to 4×4×4 wavevectors. The long-ranged forces of the Born charges are left out in this cell, where the filled and empty levels at that k-point, which may be a defect's, lie within 0.5 eV, and the levels there are smeared by 0.05 eV. A mode's diffusivity sums its couplings to the others by the heat flux, and we gave that sum's delta function a Gaussian's standard deviation of 2.5 meV, which is four spacings of the lower half of the modes. The modes have Bose–Einstein statistics, and the structure is frozen at every temperature. Anharmonicity, the long free paths of sound waves, any electrons' heat and a film's interfaces are left out.", "known_error": "It failed its check, and can read far too low. For 17 films of silicon nitride, silicon and carbon at room temperature, it gave a median 0.7 of the measured value, and 0.4 to 1.0 for eight in ten. It told them apart no better than one constant does. Hydrogenated silicon came out at a third of the measured value, and a bulk diamond-like carbon at under a tenth. Three carbon films read 0.8 to 1.5 at room temperature, and 0.4 to 0.9 at 100 K.", "at_300_k_w_per_m_k": 0.919, "along_x_y_and_z_at_300_k_w_per_m_k": [0.935, 1.2, 0.617], "by_temperature_w_per_m_k": {"100 K": 0.317, "150 K": 0.497, "200 K": 0.658, "250 K": 0.798, "300 K": 0.919, "400 K": 1.11, "500 K": 1.24, "600 K": 1.33}}, "run_times": ["r²SCAN+rVV10 relaxation, perturbation theory and Allen–Feldman sums in our DFT code (132 atoms): 629 s on 16 vCPUs (AMD EPYC)."]}